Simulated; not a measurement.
{"material": "amorphous SiO₂/largely crystalline HfO₂ with an oxide layer of 50% Ga and 50% Yb", "family": "dipole layers between amorphous silica and largely crystalline hafnia", "design": {"dopant": "Ga", "codopant": "Yb", "share": 50}, "added_cations_1e14_per_cm2": {"Ga": 3.63, "Yb": 3.63}, "method": "Learned potentials made this structure. NEP89 quenched the two films, and PET-MAD relaxed them, and then, with every mass set to 25 u, melted the middle of the stack at 5000 K, held it at 3200 K for 4.5 ps, cooled it to 1400 K in 9 ps and then to 100 K, and relaxed it. r²SCAN in VASP at 420 eV (PAW, Γ point, dipole correction) then relaxed it for up to 12 steps, towards 0.12 eV/Å. Atoms tagged 0 stayed where the potentials put them, and those tagged 2 moved as one body. A threshold shift is the vacuum step of a blank, which is the same stack with a layer of HfO₂, less this stack's. The learned potential is poor for open 4f shells, so it melted Lu in place of Yb, and only the DFT relaxation tells the two apart. There Yb is trivalent, with its 4f electrons held in the core, so their levels are left out of the gap. Our DFT code has no PAW file of Eu, Gd or Yb with 4f in the core, so VASP calculated these cells. The undoped ones are our DFT code's.", "check_against_measurements": "This method missed its check: for six elements, differences between mean shifts were 0.32 V off, where 0.25 was allowed and predicting no change gives 0.44. That supports a large change's direction, and not its size. The other quantities are unchecked. No measured shift was compared for Ga. No measured shift was compared for Yb.", "limits": "There is no silicon channel, gate metal or fixed charge, and the layer was put at the interface by hand. The potentials have no explicit long-range electrostatics. PET-MAD's energies favour large dipoles more than r²SCAN's do, so it probably exaggerates differences between layers. The slab's free faces can set its gap. The melt's height is fixed by an assumed volume for each oxide, which the added thickness mostly repeats.", "note": "This is one small glass. Its step scatters from glass to glass by 0.6 to 1.2 V, depending on the layer, so only the mean of many is a prediction. A state's shares are of its weight inside VASP's PAW spheres, and another division would give other shares.", "zero_of_the_shifts": "The blank only adds HfO₂ to HfO₂, which should shift nothing, yet its vacuum step lies 0.26 ± 0.05 V from that of the stack with no layer, for an unknown cause. So the zero of these shifts is unsure by about that much, and those from the blank were mostly more negative than the measured ones.", "threshold_shift_of_all_cells_V": {"mean": 0.029, "standard_error": 0.077, "cells": 128, "mean_from_the_stack_with_no_layer": 0.294}, "r2SCAN": {"vacuum_step_hafnia_less_silica_eV": -1.942, "slab_gap_eV": 4.01, "highest_filled_state_shares": {"O": 0.98, "Si": 0.01, "Hf": 0.0, "Yb": 0.0, "Ga": 0.01}, "lowest_empty_state_shares": {"O": 0.29, "Si": 0.0, "Hf": 0.42, "Yb": 0.06, "Ga": 0.23}, "threshold_shift_V": 0.576, "largest_force_left_eV_per_angstrom": 0.765, "dopants": {"Ga": {"effective_coordination_number": 3.78, "oxygen_bond_angstrom": 1.841, "share_of_its_oxygens_on_Si": 0.44, "share_of_its_oxygens_on_Hf": 0.5}, "Yb": {"effective_coordination_number": 4.12, "oxygen_bond_angstrom": 2.131, "share_of_its_oxygens_on_Si": 0.5, "share_of_its_oxygens_on_Hf": 0.5}}, "Si_O_Si_bridges": 40, "oxygens_on_one_Si": 17, "O_O_bonds": 0}, "structure_from_the_learned_potentials": {"cell_angstrom": [10.5, 10.5, 29.0], "elements": "O O O O O Si Si O Si Si Si Si O O O O O O Si O O O Si O Si Si O Si Si O O O O O O Si O O O O Si O O O O Si Si Si O O O Si Si Si O O O O O O O Si O O O Si O O Si Si O O Hf O O O Hf Hf O O O O Hf O O Hf O O Hf O Hf O O O Hf O O O O O Hf Hf O O O O O O O Hf O O O O O O O Hf Hf Hf Hf O O O O O Hf O O Hf Hf O O Hf Hf O O Hf Hf O Hf Hf O O O Yb O O Ga O Yb O Yb O O O Ga O O O O Ga Ga Yb", "tags": "00011101110100101100001110110011101000110001010010101100001001111000111112211211212111211122221112222112222221121112112221112222221211211211122111111111111111111111", "positions_angstrom": [[0.65, 7.372, 8.725], [7.923, 1.244, 8.954], [8.606, 9.774, 5.941], [0.709, 4.015, 16.174], [3.016, 9.548, 10.658], [8.033, 6.722, 10.043], [7.054, 9.508, 6.384], [6.73, 6.643, 11.007], [7.805, 2.848, 9.288], [5.535, 5.894, 11.815], [3.577, 5.791, 7.316], [5.407, 0.588, 11.655], [9.646, 9.429, 8.249], [1.666, 3.479, 5.389], [8.791, 8.127, 10.17], [0.365, 2.667, 7.487], [2.955, 3.534, 10.722], [10.458, 7.244, 12.387], [6.63, 6.561, 7.119], [2.725, 1.775, 7.011], [2.504, 6.864, 6.717], [7.392, 6.573, 8.564], [1.617, 5.386, 16.021], [1.581, 1.232, 11.363], [6.864, 3.111, 11.486], [6.426, 0.661, 8.691], [5.651, 0.31, 10.067], [2.707, 2.311, 11.825], [10.016, 9.482, 6.681], [9.395, 3.806, 5.616], [8.404, 3.181, 10.807], [9.23, 5.721, 10.537], [4.072, 1.445, 11.898], [0.58, 0.2, 6.498], [8.238, 0.864, 14.47], [1.262, 1.297, 7.5], [8.175, 3.65, 7.929], [7.003, 2.709, 5.69], [6.275, 3.112, 9.883], [5.256, 6.882, 13.077], [0.353, 3.848, 6.34], [1.536, 0.612, 8.929], [5.041, 6.431, 7.408], [6.567, 1.649, 12.14], [3.737, 4.37, 6.57], [10.478, 5.812, 11.633], [5.783, 1.675, 5.999], [3.136, 2.977, 6.005], [2.3, 2.868, 13.25], [4.432, 2.27, 5.272], [0.693, 6.537, 15.416], [7.929, 3.869, 6.343], [2.826, 5.093, 10.333], [1.716, 10.444, 10.388], [6.676, 9.743, 7.957], [6.801, 7.912, 6.214], [5.627, 1.62, 7.634], [6.175, 0.134, 5.557], [1.426, 5.642, 10.92], [0.434, 5.36, 6.957], [0.163, 8.031, 6.264], [10.19, 8.542, 9.458], [0.462, 9.416, 10.552], [6.005, 4.384, 12.099], [5.426, 9.694, 12.537], [0.928, 6.899, 7.17], [2.892, 5.455, 8.747], [7.207, 5.324, 6.232], [7.599, 2.323, 14.754], [2.977, 2.674, 18.635], [4.053, 6.007, 11.057], [8.081, 6.519, 14.008], [10.064, 2.842, 17.466], [1.542, 0.149, 21.715], [10.286, 8.254, 23.725], [5.784, 4.687, 16.492], [4.948, 5.356, 19.652], [3.289, 1.566, 22.198], [8.982, 0.989, 17.707], [10.266, 1.374, 20.125], [6.791, 0.196, 23.67], [1.445, 2.094, 18.383], [10.287, 6.814, 22.202], [6.786, 6.206, 20.061], [0.069, 9.199, 15.014], [8.58, 5.364, 19.541], [5.038, 7.929, 21.911], [3.307, 9.535, 19.862], [1.498, 0.208, 19.468], [3.611, 2.683, 17.123], [5.039, 9.402, 23.3], [8.55, 5.4, 21.716], [3.288, 0.196, 23.671], [8.535, 7.926, 21.914], [6.711, 8.155, 17.565], [10.179, 9.5, 19.387], [5.862, 7.431, 15.787], [6.785, 8.255, 23.728], [5.038, 2.68, 21.908], [6.79, 5.445, 23.67], [5.039, 4.151, 23.299], [1.541, 5.558, 19.43], [7.806, 9.138, 16.214], [10.291, 5.445, 23.675], [3.289, 5.447, 23.673], [3.289, 8.256, 23.726], [8.55, 0.149, 21.716], [1.541, 5.399, 21.716], [10.291, 0.194, 23.673], [9.344, 0.028, 15.849], [10.196, 6.537, 20.151], [8.539, 2.677, 21.913], [4.961, 6.71, 18.112], [1.945, 9.812, 17.736], [2.334, 8.422, 13.679], [1.538, 7.927, 21.915], [8.369, 3.02, 16.05], [3.219, 8.148, 18.38], [3.287, 6.816, 22.2], [6.786, 6.816, 22.202], [1.539, 9.401, 23.301], [2.938, 5.003, 15.115], [8.511, 6.977, 18.175], [3.046, 4.07, 19.483], [5.043, 0.153, 21.715], [10.291, 3.004, 23.722], [8.539, 9.4, 23.3], [6.787, 3.006, 23.724], [1.542, 2.677, 21.911], [1.541, 4.15, 23.3], [8.551, 0.333, 19.601], [3.291, 3.005, 23.725], [7.109, 9.381, 19.207], [4.401, 6.065, 16.175], [6.788, 1.567, 22.2], [1.276, 7.371, 18.461], [3.469, 1.501, 19.716], [8.542, 4.151, 23.3], [5.225, 0.07, 19.463], [6.818, 1.286, 20.128], [6.587, 3.17, 17.409], [10.29, 1.564, 22.199], [5.04, 5.402, 21.714], [6.085, 2.189, 15.378], [0.353, 1.436, 15.931], [6.81, 8.076, 14.09], [0.025, 4.415, 18.809], [3.272, 6.657, 20.046], [0.636, 7.693, 13.979], [5.729, 1.242, 17.789], [3.725, 8.362, 12.164], [5.679, 3.698, 19.083], [2.126, 2.58, 15.227], [3.383, 0.7, 15.264], [4.973, 9.271, 17.892], [3.252, 7.827, 16.349], [10.055, 7.838, 18.751], [10.234, 4.671, 12.762], [2.458, 5.518, 17.448], [8.262, 3.692, 18.459], [7.8, 3.364, 13.526], [8.697, 4.938, 13.619], [4.713, 1.271, 16.283], [2.201, 9.484, 15.6]]}, "structure_after_r2SCAN": {"cell_angstrom": [10.5, 10.5, 29.0], "elements": "O O O O O Si Si O Si Si Si Si O O O O O O Si O O O Si O Si Si O Si Si O O O O O O Si O O O O Si O O O O Si Si Si O O O Si Si Si O O O O O O O Si O O O Si O O Si Si O O Hf O O O Hf Hf O O O O Hf O O Hf O O Hf O Hf O O O Hf O O O O O Hf Hf O O O O O O O Hf O O O O O O O Hf Hf Hf Hf O O O O O Hf O O Hf Hf O O Hf Hf O O Hf Hf O Hf Hf O O O Yb O O Ga O Yb O Yb O O O Ga O O O O Ga Ga Yb", "tags": "00011101110100101100001110110011101000110001010010101100001001111000111112211211212111211122221112222112222221121112112221112222221211211211122111111111111111111111", "positions_angstrom": [[0.65, 7.372, 8.725], [7.923, 1.244, 8.954], [8.606, 9.774, 5.941], [0.933, 4.369, 15.892], [3.054, 9.533, 10.454], [8.006, 6.719, 10.058], [7.054, 9.508, 6.384], [6.7, 6.702, 11.098], [7.851, 2.841, 9.274], [5.505, 5.826, 11.85], [3.577, 5.791, 7.316], [5.508, 0.614, 11.623], [9.646, 9.429, 8.249], [1.666, 3.479, 5.389], [8.767, 8.131, 10.178], [0.365, 2.667, 7.487], [3.021, 3.485, 10.567], [10.461, 7.314, 12.219], [6.63, 6.561, 7.119], [2.725, 1.775, 7.011], [2.504, 6.864, 6.717], [7.392, 6.573, 8.564], [1.872, 5.729, 15.705], [1.672, 1.184, 11.383], [7.037, 3.16, 11.516], [6.426, 0.661, 8.691], [5.664, 0.297, 10.05], [2.806, 2.312, 11.714], [10.016, 9.482, 6.681], [9.395, 3.806, 5.616], [8.548, 3.151, 10.713], [9.174, 5.707, 10.58], [4.151, 1.427, 11.859], [0.58, 0.2, 6.498], [8.596, 1.097, 14.128], [1.262, 1.297, 7.5], [8.175, 3.65, 7.929], [7.003, 2.709, 5.69], [6.36, 3.135, 9.921], [5.279, 6.779, 13.188], [0.353, 3.848, 6.34], [1.536, 0.612, 8.929], [5.041, 6.431, 7.408], [6.675, 1.64, 12.119], [3.737, 4.37, 6.57], [10.47, 5.799, 11.633], [5.783, 1.675, 5.999], [3.136, 2.977, 6.005], [2.432, 3.027, 13.066], [4.432, 2.27, 5.272], [0.895, 6.853, 15.147], [7.929, 3.869, 6.343], [2.814, 5.062, 10.312], [1.725, 10.428, 10.357], [6.676, 9.743, 7.957], [6.801, 7.912, 6.214], [5.627, 1.62, 7.634], [6.175, 0.134, 5.557], [1.404, 5.564, 10.891], [0.434, 5.36, 6.957], [0.163, 8.031, 6.264], [10.183, 8.54, 9.461], [0.461, 9.424, 10.555], [5.901, 4.319, 12.02], [5.552, 9.657, 12.408], [0.928, 6.899, 7.17], [2.892, 5.455, 8.747], [7.207, 5.324, 6.232], [7.832, 2.492, 14.274], [3.362, 3.117, 18.262], [4.032, 6.02, 11.072], [8.223, 6.538, 13.944], [10.408, 3.209, 17.227], [1.871, 0.585, 21.187], [10.615, 8.69, 23.197], [6.058, 5.043, 15.934], [5.283, 5.794, 19.12], [3.618, 2.002, 21.671], [9.034, 1.593, 17.249], [10.551, 1.786, 19.565], [7.12, 0.632, 23.142], [1.834, 2.536, 17.992], [10.616, 7.25, 21.674], [7.105, 6.688, 19.532], [0.35, 9.529, 14.705], [8.914, 5.8, 19.04], [5.367, 8.365, 21.384], [3.608, 9.931, 19.378], [1.87, 0.593, 18.936], [3.977, 3.086, 16.745], [5.368, 9.838, 22.772], [8.878, 5.837, 21.188], [3.617, 0.633, 23.144], [8.864, 8.363, 21.386], [7.028, 8.5, 17.196], [10.474, 9.991, 18.606], [6.24, 7.978, 15.364], [7.114, 8.691, 23.2], [5.367, 3.116, 21.38], [7.119, 5.881, 23.143], [5.368, 4.588, 22.771], [1.856, 5.989, 18.999], [8.256, 9.541, 16.086], [10.62, 5.882, 23.147], [3.618, 5.883, 23.145], [3.618, 8.693, 23.198], [8.879, 0.585, 21.188], [1.87, 5.835, 21.188], [10.62, 0.631, 23.145], [9.662, 0.363, 15.572], [10.496, 7.022, 19.631], [8.868, 3.114, 21.385], [5.275, 7.058, 17.535], [2.363, 10.222, 17.231], [2.469, 8.59, 13.29], [1.867, 8.363, 21.387], [8.666, 3.55, 15.321], [3.59, 8.515, 17.887], [3.616, 7.253, 21.673], [7.115, 7.252, 21.674], [1.868, 9.838, 22.773], [3.157, 5.35, 14.762], [8.849, 7.333, 17.666], [3.425, 4.504, 19.108], [5.372, 0.589, 21.187], [10.62, 3.441, 23.195], [8.868, 9.837, 22.773], [7.116, 3.442, 23.196], [1.87, 3.114, 21.384], [1.87, 4.587, 22.772], [8.826, 0.72, 19.087], [3.62, 3.441, 23.197], [7.382, 9.754, 18.856], [4.812, 6.506, 15.446], [7.117, 2.004, 21.672], [1.654, 7.836, 18.061], [3.818, 1.906, 19.306], [8.871, 4.587, 22.772], [5.561, 0.447, 19.03], [7.148, 1.722, 19.637], [6.889, 3.573, 16.913], [10.619, 2.0, 21.671], [5.369, 5.838, 21.186], [6.411, 2.405, 15.043], [0.636, 1.778, 15.746], [7.107, 8.159, 13.533], [0.322, 4.746, 18.611], [3.632, 7.081, 19.55], [0.754, 7.954, 13.695], [6.018, 1.631, 17.419], [3.862, 8.335, 11.847], [6.054, 4.146, 18.574], [2.381, 2.918, 15.041], [3.651, 1.042, 14.907], [5.306, 9.653, 17.452], [3.567, 8.124, 15.865], [10.394, 8.258, 18.134], [10.363, 4.751, 12.846], [2.645, 5.834, 17.132], [8.595, 4.24, 17.8], [7.881, 3.517, 13.025], [8.907, 4.924, 13.892], [4.986, 1.569, 15.936], [2.501, 9.788, 15.119]]}, "run_times": ["melt and quench of 2 cells with the learned potential PET-MAD, 64 runs (164 atoms): 2,583 to 5,877 s each on 4 vCPUs (AMD EPYC, Intel Xeon).", "r²SCAN relaxation in VASP, 128 runs (164 atoms): 961 to 6,635 s each on 16 vCPUs (AMD EPYC, Intel Xeon).", "HSE06 single point in VASP, 4 runs (164 atoms): 1,147 to 1,885 s each on 16 vCPUs (AMD EPYC, Intel Xeon)."]}